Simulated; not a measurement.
{"formula": "Ti3GeN2", "space_group": "P6_3/mmc", "property": "relaxed structure and formation energy", "method": {"name": "r²SCAN", "program": "dft", "known_error": "On compounds other than oxides and halides in our tests, it missed measured formation enthalpies by 0.06 eV per atom and volumes by 1.6% on average. Its competing phases and elements may have used any of our builds. Put on one zero, their energies agreed within 0.13 meV per atom in nine of ten, but about one magnetic run in fifty ended in another state."}, "notes": ["A learned potential took the relaxation's first steps, and DFT finished it. No distortion of lower symmetry was looked for, except any that an order of spins or orbitals brings, so the crystal may be unstable against one.", "The hull is built from a list of measured and predicted phases of these elements, in the same method. Most of those were relaxed by a learned potential and then loosely by DFT, which in a few left the potential's cell as it was.", "In our tests the cohesive energies of 22 transition metals missed by 0.4 eV per atom on average, and a compound carries its elements' errors in proportion.", "The states at the Fermi level are averaged over about 0.1 eV.", "A label such as Ti1 counts that element's sites, in the structure's order.", "The formation energy is relative to ω-Ti (lower in r²SCAN than its usual form), diamond Ge and N₂ molecules.", "Our list of phases has no other structure of this formula, so none was compared."], "structure": {"cell": {"a": 2.997, "c": 17.894}, "sites": [["Ti", "2a", 0, 0, 0], ["Ti", "4f", "1/3", "2/3", 0.1341], ["Ge", "2b", 0, 0, 0.25], ["N", "4f", "1/3", "2/3", 0.5685]], "relaxed_in": "r²SCAN", "before_relaxation": {"source": "a calculated one from the Open Quantum Materials Database", "space_group": "P6_3/mmc", "cell": {"a": 3.002, "c": 17.962}, "sites": [["Ti", "2a", 0, 0, 0], ["Ti", "4f", "1/3", "2/3", 0.1339], ["Ge", "2b", 0, 0, 0.25], ["N", "4f", "1/3", "2/3", 0.5686]]}}, "values": {"formation_energy_eV_per_atom": -1.505, "energy_above_hull_meV_per_atom": 22, "cohesive_energy_eV_per_atom": 6.09, "band_gap_eV": 0.0, "states_at_fermi_level_per_eV_per_atom": 0.42, "unenhanced_sommerfeld_coefficient_mJ_per_K2_per_mol_of_atoms": 1.0, "density_g_per_cm3": 5.83, "volume_Å3_per_atom": 11.6, "magnetic_order": "none", "dimensions_of_bonding": 3, "is_polar": false, "nearest_neighbours_Å": {"Ti–N": 2.09, "Ti–Ge": 2.7}, "neighbours": {"Ti1": "6 N at 2.12 Å and 12 Ti (6 at 2.96 and 6 at 3.00 Å) [TiN₆ octahedron]", "Ti2": "3 N at 2.09 Å, 3 Ge at 2.70 Å and 9 Ti (3 at 2.96 and 6 at 3.00 Å)", "Ge": "6 Ti at 2.70 Å and 6 Ge at 3.00 Å [anticuboctahedron]", "N": "6 Ti (3 at 2.09 and 3 at 2.12 Å) [NTi₆ octahedron]"}, "lowest_mixture_of_other_formulas": [{"formula": "TiN", "space_group": "Fm-3m", "share_of_atoms": 0.583, "formation_energy_eV_per_atom": -1.943, "structure_is_from": "the Materials Project"}, {"formula": "Ti5Ge3N", "space_group": "P6_3/mcm", "share_of_atoms": 0.375, "formation_energy_eV_per_atom": -1.053, "structure_is_by_analogy": true}, {"formula": "Ge", "share_of_atoms": 0.042}], "energy_above_that_mixture_meV_per_atom": 22}, "notes_on_the_results": {"notes": ["Through its 6 N, Ti1 shares edges with 12 Ti, and corners with 6 Ti (Ti–N–Ti 179°). Through its 3 N, Ti2 shares edges with 3 Ti, and corners with 9 Ti (Ti–N–Ti 92 to 179°). That count leaves out Ge.", "The relaxed crystal is itself among the listed phases, one from OQMD.", "No lower state came from starting with parallel or opposed spins."]}, "run_times": {"relaxation_and_ground_state": ["The learned potential PET-MAD, first guess at the structure, which DFT may not use (12 atoms): 11 s on 4 vCPUs (AMD EPYC).", "r²SCAN single point, 10 runs: from 8 s (12 atoms, 288 k-points, light settings) to 77 s (24 atoms, 144 k-points, spin-polarised, light settings) on 4 vCPUs, summing to 4.2 min.", "r²SCAN single point (24 atoms, 144 k-points, spin-polarised, light settings): 19 s on 16 vCPUs (Intel Xeon).", "r²SCAN relaxation, 2 runs (12 atoms): 12 s (432 k-points, 8 steps) and 17 s (768 k-points, 4 steps) on 4 vCPUs (AMD EPYC).", "r²SCAN single point with band energies (12 atoms, 507 k-points, bands at 162 k-points): 13 s on 4 vCPUs (AMD EPYC 9R45).", "Together these used 25 vCPU-minutes."]}}